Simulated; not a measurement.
{"formula": "TiCoSb", "space_group": "F-43m", "property": "Seebeck coefficient against doping and temperature", "of": {"carriers": "electrons"}, "method": {"name": "Boltzmann equation at a constant relaxation time, on HSE06's bands with spin–orbit coupling, as our own script fitted them to its levels and r²SCAN's", "program": "The DFT code and BoltzTraP2 26.3.1"}, "notes": ["BoltzTraP2 interpolated the bands from 149 k-points that symmetry leaves distinct, and misses further points near the edges by about 1 meV.", "In an intermetallic compound of a transition metal, HSE06 can make the gap far too wide.", "Each mass is that of one parabolic band with as many electrons and the same conductivity or Seebeck coefficient.", "While one sign of carrier conducts, the coefficient depends on how the relaxation time changes with energy, and not on its length. The second set of values has scattering in proportion to the density of states, which in doped crystals missed measurements by more, nearly always falling short, and sometimes had the wrong sign.", "Doping only moves the Fermi level in the static crystal's bands, which is crude at 10²¹ per cm³. Phonon drag and polarons are left out, and whether the crystal can be so doped or so heated isn't calculated.", "The remaining notes are on the crystal's structure and ground state.", "The gap in r²SCAN is typically 20 to 30% too narrow, by our tests."], "caution": "Some of these results are doubtful; see the notes after them.", "structure": {"cell": {"a": 5.853}, "sites": [["Ti", "4a", 0, 0, 0], ["Co", "4c", 0.25, 0.25, 0.25], ["Sb", "4b", 0.5, 0.5, 0.5]], "relaxed_in": "r²SCAN", "starting_structure": "a calculated one from the Materials Project"}, "values": {"net_doping_per_cm3": [1e+18, 1e+19, 1e+20, 1e+21], "seebeck_coefficient_microvolt_per_K": {"300 K": [-643, -445, -250, -89], "600 K": [-730, -532, -336, -152], "900 K": [-761, -583, -386, -196]}, "seebeck_coefficient_with_scattering_by_density_of_states_microvolt_per_K": {"300 K": [-601, -403, -211, -63], "600 K": [-686, -488, -292, -117], "900 K": [-719, -538, -341, -154]}, "conductivity_over_relaxation_time_1e18_per_ohm_m_s": {"300 K": [0.019, 0.19, 2.0, 20], "600 K": [0.02, 0.2, 2.0, 20], "900 K": [0.02, 0.2, 2.0, 20]}, "undoped_seebeck_coefficient_microvolt_per_K": {"900 K": 78}, "undoped_seebeck_coefficient_with_scattering_by_density_of_states_microvolt_per_K": {"900 K": -20}, "undoped_conductivity_over_relaxation_time_1e18_per_ohm_m_s": {"900 K": 0.004}, "undoped_carriers_of_each_sign_per_cm3": {"900 K": 9.5e+16}, "fermi_level_above_the_conduction_band_bottom_eV": {"300 K": [-0.13, -0.07, -0.01, 0.11], "600 K": [-0.31, -0.19, -0.07, 0.09], "900 K": [-0.51, -0.33, -0.15, 0.06]}, "conductivity_mass_in_electron_masses": {"300 K": [1.5, 1.4, 1.4, 1.4], "600 K": [1.4, 1.4, 1.4, 1.4], "900 K": [1.4, 1.4, 1.4, 1.4]}, "seebeck_mass_in_electron_masses": {"300 K": [3.2, 3.2, 3.2, 3.1], "600 K": [3.1, 3.1, 3.1, 3.1], "900 K": [3.1, 3.1, 3.1, 3.1]}, "highest_power_factor_over_relaxation_time_1e10_W_per_m_K2_s": {"300 K": 17, "600 K": 46, "900 K": 75}, "doping_at_that_power_factor_per_cm3": {"300 K": 5e+20, "600 K": 1e+21, "900 K": 1e+21}, "seebeck_coefficient_at_that_power_factor_microvolt_per_K": {"300 K": -129, "600 K": -152, "900 K": -196}, "gap_of_these_bands_eV": 1.4}, "ground_state": {"method": "r²SCAN", "program": "dft", "energy_above_hull_meV_per_atom": 0, "magnetic_order": "none"}, "notes_on_the_results": {"notes": ["The bands are r²SCAN's, corrected by a fit to HSE06's own levels at 58 k-points. Near the edges the fit misses a point that is left out of it by about 6 meV, on average.", "The bands have a gap of 1.40 eV, against a gap of 1.18 eV in r²SCAN with spin–orbit coupling.", "Within 0.3 eV of their bottom, the conduction bands have minima at X (3 valleys). Valleys with a barrier of under 15 meV between them count as one.", "The undoped crystal's own electrons and holes change the coefficient by 10 μV/K or more up to 10¹⁸ per cm³ at 900 K, and the second set's often at heavier doping and lower temperature too. Those values hang on the gap, and on giving electrons and holes the same relaxation time.", "The undoped values hang on the gap, and the coefficient above all on the assumption that electrons and holes have the same relaxation time. At 900 K the two sets disagree even in its sign, so the bands alone don't settle it. At 900 K they hold only for a perfect crystal, since a real one's defects can outnumber so few carriers. At 300 and 600 K the gap is too wide for the sums to give them.", "The highest power factor is sought among the dopings of 10¹⁷ to 10²¹ per cm³ that give the coefficient the carriers' own sign, and leave the Fermi level within 0.5 eV of the gap. At 600 and 900 K it is still rising at one of those limits."], "on_the_method": {"known_error": "In our only tests with gaps over 1 eV in r²SCAN, on three oxides and TiCoSb, whose gaps reach 2.2 eV, it fell short of all 14 measured coefficients, typically by a third."}}, "run_times": {"this_property": ["r²SCAN+SOC single point with band energies, 6 runs (3 atoms, 6×6×6 k-mesh): from 8 s (bands at 10 k-points) to 15 s (bands at 129 k-points) on 4 vCPUs, summing to 61 s.", "Gaussian-process model of a hybrid's correction to the bands, 3 runs: 1 to 2 s each on 4 vCPUs (AMD EPYC), summing to 4 s.", "HSE06+SOC single point with band energies, 2 runs (3 atoms, 5×5×5 k-mesh, light settings): 34 s (bands at 20 k-points) and 44 s (bands at 28 k-points) on 16 vCPUs.", "BoltzTraP2, band interpolation and Boltzmann transport (3 atoms, 12 bands, 149 irreducible k-points): 11 s on 4 vCPUs (AMD EPYC).", "BoltzTraP2, band interpolation and search for valleys (3 atoms, 12 bands, 149 irreducible k-points): 5 s on 4 vCPUs (AMD EPYC).", "Together these used 26 vCPU-minutes."]}}